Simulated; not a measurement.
{"formula": "Li2CeAs2", "space_group": "P-3m1", "property": "spin–orbit splittings at the band edges", "method": {"name": "r²SCAN with spin–orbit coupling", "program": "dft", "known_error": "In our tests on 11 semiconductors with no atom heavier than tellurium, r²SCAN's split-off energies were typically 5% under the measured ones (in Carrier and Wei, arXiv:cond-mat/0403409), while its gaps are usually too narrow, and its spin splittings have had only one test against measurement (Sakano et al., arXiv:1205.3005)."}, "notes": ["The bands, and so the gap, were made self-consistent with spin–orbit coupling, with no atom moved.", "The crystal has an inversion, which with time reversal keeps every level twofold, so no band's spins are split.", "The remaining notes are on the crystal's structure and ground state.", "r²SCAN leaves the 4f electron of trivalent Ce at the Fermi level, which can make an insulator a metal. A partly filled 4f shell has several states in r²SCAN, and a calculation can end in one that is up to 0.1 eV per atom above the lowest."], "caution": "The crystal's structure or ground state is in some doubt; see the notes after the results.", "values": {"r²SCAN_gap_without_the_coupling_eV": 0.77, "r²SCAN_gap_with_the_coupling_eV": 0.7, "valence_top_at": "Γ", "conduction_bottom_at": "A", "valence_spin_splitting_meV": 0, "valence_spin_splitting_coefficient_α_eV_Å": 0, "conduction_spin_splitting_meV": 0, "conduction_spin_splitting_coefficient_α_eV_Å": 0}, "structure": {"cell": {"a": 4.263, "c": 6.844}, "sites": [["Li", "2d", "1/3", "2/3", 0.3775], ["Ce", "1a", 0, 0, 0], ["As", "2d", "1/3", "2/3", 0.768]], "relaxed_in": "r²SCAN", "starting_structure": "a calculated one from the Materials Project"}, "ground_state": {"method": "r²SCAN", "program": "dft", "energy_above_hull_meV_per_atom": 12, "magnetic_order": "none"}, "notes_on_the_results": {"notes": ["Without the coupling, the valence edge at Γ has three levels within 145 meV. With it, the second pair of levels there lies 36 meV lower than the first, and the third 172 meV lower. The closest fit to one threefold level has a split-off energy of 62 meV. That doesn't count as a value, since unrelated levels can fit an energy so far under their spread by chance.", "Without the coupling, the conduction edge isn't a threefold level that lies clear of the other bands, so it gets no split-off energy.", "The remaining notes are on the crystal's structure and ground state.", "At its size, the gap in r²SCAN is typically 20 to 40% too narrow, by our tests, and can be under half the real one.", "Its Ce comes out tetravalent, with no moment, which is doubtful in a compound without N, O, F or Cl: in our tests Ce was trivalent in all 30 such compounds that had a gap and a measured structure, though most of their formulas ask for that. So the real crystal, if it exists, may have moments on Ce, and then a narrower gap or none, whatever the method's usual error."]}, "run_times": {"this_property": ["r²SCAN+SOC single point with band energies (5 atoms, 196 k-points, with a search for the band edges over many further k-points): 5 s on 16 vCPUs (Intel Xeon)."]}}